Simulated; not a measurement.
{"title": "Selective deposition: H₂ [hydrogen] on what MoO₂(acac)₂ [bis(acetylacetonato)dioxomolybdenum] leaves on amorphous Al₂O₃ with 7.2 OH per nm²", "notation": "A star marks what is bound to the surface. ·H marks a molecule or ligand that has taken up a hydrogen. acac is acetylacetonato. ·H₂ marks one that has taken up two. Where an atom is called the face's, it may be the fragment's.", "series": [{"series": "Selective deposition: H₂ [hydrogen] on what MoO₂(acac)₂ [bis(acetylacetonato)dioxomolybdenum] leaves on each surface", "what_changes": "the surface"}, {"series": "Selective deposition: H₂ [hydrogen] on what each precursor leaves on amorphous Al₂O₃ with 7.2 OH per nm²", "what_changes": "the precursor"}, {"series": "Selective deposition: each co-reactant on what MoO₂(acac)₂ [bis(acetylacetonato)dioxomolybdenum] leaves on amorphous Al₂O₃ with 7.2 OH per nm²", "what_changes": "the co-reactant"}], "method": {"slab": "The slab was cut from a glass that the learned potential PET-MAD-S 1.6 quenched from the melt, and that r²SCAN+rVV10 relaxed to zero stress. Its lower part is held, and carries three split water molecules. That potential placed the water, and annealed the slab, and r²SCAN+rVV10 then chose among several forms. The cell holds 2 copies of that patch, and the counts and areas in its description are for one. It carries the product of the fastest first reaction that was found, O–H* + MoO₂(acac)₂ → O–MoO₂(acac)* + Hacac. For this record DFT relaxed all but the 104 held atoms of the slab's 238 (Al₇₂MoC₅H₃₄O₁₂₆), in a periodic cell of 14.95 by 14.84 Å at 92° (2.22 nm²) that is 30 Å high.", "dft": "Plane-wave PAW DFT, with a cutoff of 540 eV (around which the plane waves fade out), the Γ point alone, Gaussian smearing of 0.01 eV and a dipole correction. Each gas is one molecule in a box, at the same cutoff. Structures were converged on r²SCAN+rVV10's own forces, to 0.03 eV/Å unless a doubt says otherwise, by our optimiser, in which a learned potential only chooses the next point. Each energy is then a single point with a search for lower electronic states, magnetic ones included. The values in HSE06-D3(BJ), optB88-vdW, rev-vdW-DF2 and ωB97M-V are such single points on r²SCAN+rVV10's structures, and not those methods' own minima or saddles.", "search_for_poses": "The bound state is the lowest unreacted one that the searches for reactions met, so only places near the reacting sites were tried.", "search_for_reactions": "The sorts of reaction were chosen by rule, from the molecule's groups and the face's sites. Each was searched with the potential PET-MAD (PET-MAD-S 1.6, learned from r²SCAN without spin), with D3(BJ) added, from many docked starts at a few sites of each kind, by climbing from half-made bonds and by driving them. A second search with a learned potential proposed further paths. DFT followed the likeliest paths of the likeliest sorts, going by their tops and by how firmly their products are held. A product is its own path's, and a lower one may lie at another site. A saddle has a negative curvature in DFT, and was followed down on both sides. No barrier was searched for between the gas, the bound state and a path's own start. A lower path, or another reaction altogether, may exist.", "warnings": "The optimiser's points go through the program's interface for dynamics, which can warn of a trajectory's energy whenever the search jumps to an unrelated structure. A real change of electronic state at a given structure shows against its single point, and is then listed as a doubt.", "states": "All of these are r²SCAN+rVV10's, unless a key names another method. An atom's number is its place in the cell, and a bonded neighbour is any atom within about 1.3 times the sum of the covalent radii, which at a saddle can be a mere contact. Energies count from the surface before the step, with any arriving gas far away. An imaginary wavenumber is from DFT's curvature along a direction that the optimiser's model gave, so its size is a lower limit. A slab's gap and edges are those of the whole thin slab at its k-points, surface states and underside included, so they aren't the material's own. Where a molecule has no bound empty level, its LUMO is a state of its box. The dipole is the whole cell's, and is positive where its positive end is on top. Lists of vibrations hold the other atoms still, and so can give a smaller imaginary one. Positions are those of the molecule and the atoms that hold it, with the vacuum along +z."}, "known_errors": ["This method's transition states missed our check against measurements: r²SCAN+rVV10 put 18 of 19, mostly of small molecules on silicon and metals, lower against the gas than experiments do, and was off by 0.38 eV on average (76% of their mean size, or 3.7 decades in a rate at 250 °C), and rev-vdW-DF2 by 0.30 eV (59%). A second check judged r²SCAN+rVV10's mean errors by pass marks that we fixed beforehand. Its measurements are mostly of small molecules, and its desorptions mostly of weakly bound ones, near 200 K. The 55 free-energy barriers to desorption from metals were 22% off, mostly too high, which passes, but is no better than guessing one value for all (rev-vdW-DF2 was 30% off, mostly too low, and misses). Without Au and Ag r²SCAN+rVV10's error is 32%, which would miss. The 31 on bare oxides and graphite were 18% off, which passes (rev-vdW-DF2 was 29% off, and misses). The 20 prefactors of desorption were 1.5 decades off, mostly too high, which only just passes, but is no better than guessing one value for all. The 16 free-energy barriers to a first reaction on metals were 26% off, mostly too low, which misses (rev-vdW-DF2 was 26% off, mostly too low, and misses). The 14 free-energy barriers to a layer's decomposition on metals were 51% off, mostly too high, which misses, and is no better than guessing one value for all (rev-vdW-DF2 was 50% off, and misses). The worst was four times too high, in a perfect layer that left its fragments no free site, and 3 more layers gave no value. The 10 chances that a precursor reacts at a collision were 4.2 decades off, too high in 8, which misses, and is no better than guessing one value for all (rev-vdW-DF2 was 4.0 decades off, too high in 8, and misses). About half of those references are our estimates from the dose that saturates a face, whereas the calculation is for its best site. The 12 chances that H₂ or CH₄ reacts at a collision with a metal were 1.6 decades off, too high in 12, which passes (rev-vdW-DF2 was 1.0 decades off, too high in 10, and passes). The 43 full layers' densities were 27% off, which misses. On metals the outcome was right for 42 of 43 molecules that react on heating, and 18 of 27 that leave whole, which misses. Another 5 of its slowest cases hadn't ended. No rate was checked for a precursor of Mo, Ru or Hf, on a native oxide, or for any precursor on a layer.", "In r²SCAN+rVV10, 39 bound states moved by 0.02 eV on average (1% of the binding), and by 0.2 eV at most. The tops of 34 fastest reactions moved by 0.11 eV (11% of the barrier): four were lower by 0.1 to 0.5 eV, and three were higher, the worst by 0.8 and 1.2 eV. Once a slower reaction's top fell by 0.5 eV, which made it the fastest. Both searches share their potentials and their rules for sites, so they can miss the same path.", "Outside the rates, energies are electronic ones, extrapolated to no smearing, with no zero-point, thermal or entropy terms and no spin–orbit coupling. They hold for this slab and coverage, and the slab's size wasn't varied for this case.", "The face is one ideal slab, without steps, defects or impurities other than any that its description names, and it carries one such molecule in each cell.", "These are calculated steps on ideal slabs, and no forecast of whether or where a film grows, even where the methods agree. A rule that we built on such steps called 22 of 50 published cases of selective deposition rightly (44%), where always saying “no selectivity” gets 25.", "The Al₂O₃ slab isn't in its lowest form. The values here count from the slab as it was prepared, unless they say otherwise."], "doubts": ["This is one patch of 1.1 nm² of one glass, whose sites differ from each other and from other patches'.", "The fragment is taken as given. By r²SCAN+rVV10 at 250 °C and 10 Pa it forms at 10^1.2 s⁻¹ for each site. That first reaction has doubts of its own.", "Some of these results are doubtful; see the notes after them."], "binding": {"value": {"quantity": "adsorption energy, which is negative where it binds. With its sign turned it's the barrier to desorption, if none lies in the way of adsorption", "eV": {"r²SCAN+rVV10": -0.12, "HSE06-D3(BJ)": -0.13, "optB88-vdW": -0.14, "rev-vdW-DF2": -0.11, "ωB97M-V": -0.14}, "agreement": "The slab's 5 methods with dispersion agree on the sign, and span 0.03 eV, or 25% of r²SCAN+rVV10's value."}, "held_by": "no bond or hydrogen bond, going by distances", "shortest_distances_Å": {"its H to the face's Al": 3.09}, "states": {"the surface alone": {"bonded_neighbours_Å": {"Al159": "O137 1.72, O121 1.74, O91 1.78, O151 1.81"}, "bader_charges_e": {"Al159": 2.58}, "gap_eV": {"r²SCAN+rVV10": 3.81, "HSE06-D3(BJ)": 4.79}, "band_edges_from_the_vacuum_eV": {"r²SCAN+rVV10": {"highest_filled": -6.87, "lowest_empty": -3.06}, "HSE06-D3(BJ)": {"highest_filled": -7.5, "lowest_empty": -2.71}}, "dipole_e_Å": -0.74}, "the free molecule": {"bonded_neighbours_Å": {"H239": "H240 0.74", "H240": "H239 0.74"}, "bader_charges_e": {"H239": 0.0, "H240": 0.0}, "homo_lumo_gap_eV": {"r²SCAN+rVV10": 10.91, "HSE06-D3(BJ)": 11.49}}, "the bound molecule": {"bonded_neighbours_Å": {"Al159": "O137 1.72, O121 1.74, O91 1.78, O151 1.81", "H239": "H240 0.75", "H240": "H239 0.75"}, "bader_charges_e": {"Al159": 2.58, "H239": 0.01, "H240": -0.01, "sum over the atoms from the gas": 0.0}, "gap_eV": {"r²SCAN+rVV10": 3.79, "HSE06-D3(BJ)": 4.78}, "dipole_e_Å": -0.76}}, "vibrations": {"method": "r²SCAN+rVV10, harmonic, with imaginary wavenumbers written as negative", "moving_atoms": "H2", "zero_point_energy_less_the_reactants_eV": 0.07, "wavenumbers_per_cm": [4345, 391, 344, 213, 151, 113]}, "positions_Å": "O91 9.08 16.54 12.56; O121 10.32 18.02 14.53; O137 7.59 17.74 14.79; O151 9.01 15.16 14.83; Al159 9.01 16.89 14.31; H239 9.62 16.90 17.48; H240 9.94 17.51 17.19"}, "reactions": [{"sort": "transfer of its hydrogen to the fragment's acac", "equation": "MoO₂(acac)* + H₂ → MoHO₂* + Hacac", "outcome": "All the structures that it had calculated, on any proposed path, were then linked to their near neighbours. The top that is given is the highest structure on the lowest such chain from the whole molecule to a product of this sort, perhaps at another site. That product lies at about +0.9 eV in r²SCAN+rVV10, but the products that are given are the first search's. Any doubts or notes on a saddle or a path are the first search's.", "doubts": ["Its top is the highest structure on the lowest way through all that DFT's search calculated, and may be no true saddle."], "values": [{"quantity": "barrier, from the bound molecule to the approximate top", "eV": {"r²SCAN+rVV10": 1.19, "HSE06-D3(BJ)": 1.25, "optB88-vdW": 1.3, "rev-vdW-DF2": 1.18, "ωB97M-V": 1.4}, "agreement": "The slab's 5 methods with dispersion span 0.22 eV, or 18% of r²SCAN+rVV10's value."}, {"quantity": "energy of the approximate top, from the reactants apart", "eV": {"r²SCAN+rVV10": 1.07, "HSE06-D3(BJ)": 1.11, "optB88-vdW": 1.15, "rev-vdW-DF2": 1.07, "ωB97M-V": 1.26}, "agreement": "The slab's 5 methods with dispersion agree on the sign, and span 0.19 eV, or 18% of r²SCAN+rVV10's value."}, {"quantity": "reaction energy with all the products on the surface, from the reactants apart", "eV": {"r²SCAN+rVV10": 0.79, "HSE06-D3(BJ)": 0.56, "optB88-vdW": 0.8, "rev-vdW-DF2": 0.76, "ωB97M-V": 0.63}, "agreement": "The slab's 5 methods with dispersion agree on the sign, and span 0.24 eV, or 30% of r²SCAN+rVV10's value."}, {"quantity": "reaction energy with the by-product in the gas, from the reactants apart", "eV": {"r²SCAN+rVV10": 1.79, "HSE06-D3(BJ)": 1.53, "optB88-vdW": 1.83, "rev-vdW-DF2": 1.56, "ωB97M-V": 1.61}, "agreement": "The slab's 5 methods with dispersion agree on the sign, and span 0.30 eV, or 17% of r²SCAN+rVV10's value."}, {"quantity": "desorption energy of the by-product, which includes the surface's relaxation afterwards, with no barrier searched for", "eV": {"r²SCAN+rVV10": 1.0, "HSE06-D3(BJ)": 0.97, "optB88-vdW": 1.03, "rev-vdW-DF2": 0.8, "ωB97M-V": 0.99}, "agreement": "The slab's 5 methods with dispersion agree on the sign, and span 0.23 eV, or 23% of r²SCAN+rVV10's value."}], "states": [{"state": "the approximate top", "lengths_Å": {"H240–O227": 1.22, "Mo222–H239": 1.88, "H239–H240": 0.98, "Mo222–O227": 3.73, "Mo222–O231": 2.1}, "bonded_neighbours_Å": {"Mo222": "O224 1.70, O223 1.73, O217 1.81, O231 2.10, H239 1.88", "O227": "H240 1.22, C226 1.31, Al177 2.09", "O231": "C229 1.28, Mo222 2.10", "H239": "H240 0.98, Mo222 1.88", "H240": "H239 0.98, O227 1.22"}, "bader_charges_e": {"Mo222": 2.61, "O227": -1.25, "O231": -1.25, "H239": -0.4, "H240": 0.47}, "gap_eV": {"r²SCAN+rVV10": 2.88, "HSE06-D3(BJ)": 4.07}, "dipole_e_Å": -0.14}, {"state": "the path's end", "is": "a minimum", "energy_eV": 0.79, "lengths_Å": {"H240–O231": 1.01, "Mo222–H239": 1.74, "H239–H240": 2.35, "Mo222–O227": 2.35, "Mo222–O231": 4.27}, "bonded_neighbours_Å": {"Mo222": "O224 1.69, O223 1.73, O217 1.83, O227 2.35, H239 1.74", "O227": "C226 1.27, Mo222 2.35", "O231": "H240 1.01, C229 1.31", "H239": "Mo222 1.74", "H240": "O231 1.01"}, "bader_charges_e": {"Mo222": 2.53, "O227": -1.24, "O231": -1.19, "H239": -0.38, "H240": 0.65}, "gap_eV": {"r²SCAN+rVV10": 3.71, "HSE06-D3(BJ)": 4.72}, "dipole_e_Å": -0.74}, {"state": "the surface after the step", "is": "a minimum", "lengths_Å": {"Mo222–H239": 1.73}, "bonded_neighbours_Å": {"Mo222": "O224 1.69, O223 1.72, O217 1.80, H239 1.73", "H239": "Mo222 1.73"}, "bader_charges_e": {"Mo222": 2.47, "H239": -0.36}, "gap_eV": {"r²SCAN+rVV10": 3.58, "HSE06-D3(BJ)": 4.87}, "band_edges_from_the_vacuum_eV": {"r²SCAN+rVV10": {"highest_filled": -7.07, "lowest_empty": -3.49}, "HSE06-D3(BJ)": {"highest_filled": -7.97, "lowest_empty": -3.1}}, "dipole_e_Å": -0.98}], "vibrations_at_its_top": {"method": "r²SCAN+rVV10, harmonic, with imaginary wavenumbers written as negative", "moving_atoms": "H2O3", "zero_point_energy_less_the_reactants_eV": 0.1, "wavenumbers_per_cm": [1909, 1442, 1328, 1047, 879, 877, 787, 514, 456, 399, 333, 300, 258, 242, -415]}, "positions_Å": {"the approximate top": "Al177 5.50 12.87 15.37; O217 10.57 14.12 16.74; Mo222 9.87 12.93 17.91; O223 10.64 11.47 17.40; O224 10.40 13.43 19.44; C225 4.21 13.45 18.55; C226 5.65 13.13 18.47; O227 6.20 13.23 17.30; C228 6.33 12.72 19.62; C229 7.56 12.07 19.70; C230 8.07 11.58 21.01; O231 8.29 11.79 18.68; H232 3.64 12.75 17.93; H233 3.83 13.41 19.57; H234 4.02 14.44 18.12; H235 5.77 12.80 20.54; H236 7.40 11.80 21.84; H237 8.23 10.50 20.95; H238 9.04 12.03 21.18; H239 8.31 13.81 17.32; H240 7.40 13.44 17.33", "the surface after the step": "O217 10.60 14.16 16.76; Mo222 10.27 12.92 18.03; O223 10.88 11.40 17.52; O224 10.88 13.35 19.54; H239 8.56 12.75 18.23"}}, {"sort": "transfer of its hydrogen to the fragment's O", "equation": "MoO₂(acac)* + H₂ → MoHO(OH)(acac)*", "reacting_bonds": {"where_the_path's_search_began": "at the grafted Mo, with the molecule's hydrogen going straight to the O", "bonds_to_form": ["H240–O223", "Mo222–H239"], "bonds_to_break": ["H239–H240"]}, "outcome": "One saddle was found on the path. The product has a lower form, which DFT relaxed from another start, and the way to it wasn't calculated. The reaction energy is that form's.", "values": [{"quantity": "barrier, from the bound molecule to the highest saddle", "eV": {"r²SCAN+rVV10": 1.63, "HSE06-D3(BJ)": 1.66, "optB88-vdW": 1.7, "rev-vdW-DF2": 1.57, "ωB97M-V": 1.8}, "agreement": "The slab's 5 methods with dispersion span 0.23 eV, or 14% of r²SCAN+rVV10's value."}, {"quantity": "energy of the highest saddle, from the reactants apart", "eV": {"r²SCAN+rVV10": 1.51, "HSE06-D3(BJ)": 1.52, "optB88-vdW": 1.55, "rev-vdW-DF2": 1.46, "ωB97M-V": 1.66}, "agreement": "The slab's 5 methods with dispersion agree on the sign, and span 0.20 eV, or 13% of r²SCAN+rVV10's value."}, {"quantity": "reaction energy with all the products on the surface, from the reactants apart", "eV": {"r²SCAN+rVV10": 0.42, "HSE06-D3(BJ)": 0.26, "optB88-vdW": 0.47, "rev-vdW-DF2": 0.41, "ωB97M-V": 0.32}, "agreement": "The slab's 5 methods with dispersion agree on the sign, and span 0.21 eV, or 50% of r²SCAN+rVV10's value."}], "notes": ["HSE06-D3(BJ)'s values are less sure, since the program warned of the saddle (dispersion reference change)."], "states": [{"state": "the saddle", "is": "a saddle", "energy_eV": 1.51, "lengths_Å": {"H240–O223": 1.22, "Mo222–H239": 1.93, "H239–H240": 1.1}, "angles_deg": {"H239–H240–O223": 143, "H240–H239–Mo222": 72}, "imaginary_wavenumber_per_cm": 1470, "bonded_neighbours_Å": {"Mo222": "O224 1.68, O217 1.79, O223 1.84, O227 2.04, O231 2.31, H240 1.91, H239 1.93", "O223": "H240 1.22, Mo222 1.84", "H239": "Mo222 1.93", "H240": "O223 1.22, Mo222 1.91"}, "bader_charges_e": {"Mo222": 2.7, "O223": -1.03, "H239": -0.37, "H240": 0.41, "sum over the atoms from the gas": 0.04}, "gap_eV": {"r²SCAN+rVV10": 3.12, "HSE06-D3(BJ)": 3.97}, "dipole_e_Å": -0.72}, {"state": "the settled product", "bonded_neighbours_Å": {"Mo222": "O224 1.68, O217 1.85, O223 1.86, O227 2.06, O231 2.38, H239 1.74", "O223": "H240 1.00, Mo222 1.86", "H239": "Mo222 1.74", "H240": "O223 1.00"}, "bader_charges_e": {"Mo222": 2.64, "O223": -1.15, "H239": -0.34, "H240": 0.67}, "gap_eV": {"r²SCAN+rVV10": 3.09, "HSE06-D3(BJ)": 3.96}, "dipole_e_Å": -0.8}]}], "other_sorts_that_were_searched": [{"sort": "addition of its H–H to the fragment's oxygen", "equation": "MoO₂(acac)* + H₂ → (MoO₂(acac)·H₂)*, with its H–H bond parted", "outcome": "The potential ranked it behind those above, so DFT didn't follow it."}], "rates": {"about": "Rates are by transition-state theory, from each named method's energies on r²SCAN+rVV10's structures, with a value for each temperature. The spread is the range of the methods' logarithms. rev-vdW-DF2 and optB88-vdW are close kin, so their agreement shows little. Gases are ideal, with their translation, rigid rotation, symmetry number and spin. Calculated vibrations are r²SCAN+rVV10's harmonic ones, of the whole molecule and of the surface's light atoms that it engages. A small imaginary one counts as real, and any under 50 cm⁻¹ is raised to that. Estimated vibrations come from a rule of ours, which turns a gas's rigid motions into soft vibrations and is fitted to calculated ones, so their prefactors are only typical ones. On 919 calculated states, most of them outside that fit, it misses the free energy's thermal part by 12% on average (about 13-fold in a rate at 280 °C), and by far more with bulky ligands, so it's shifted to match a like calculated state where there is one. Where H₂ meets a precursor's fragment, the estimate for a top or an added product is instead the median of the like calculated ones, which misses those by 7% on average. Every site is taken to cover 0.2 nm², to match the calculated one, to ignore its neighbours and to trap each molecule that strikes it while it's empty. Desorption follows from that by detailed balance. “At once” marks a constant over kT/h, about 10¹³ s⁻¹, where this theory fails and no spread is given. A reaction's rate is how fast an unreacted site is converted for good, if that were its only reaction. A product can fall back until its by-product leaves, or until a further step uses it up, which is assumed to take a second. Only the time that a site spends unreacted is counted, so a rate can exceed that step's. The rate includes the wait for a molecule, so it can't exceed the collisions, and methods that all reach that limit may still differ on the barrier. Tunnelling, other conformers and a weakly bound molecule's free gliding are left out, so the spread isn't the whole error. These are single steps on an ideal face, and not rates of growth.", "celsius": [150, 250, 350, 450], "gas_pressure_Pa": 10, "log10_collisions_with_a_site_per_second": [5.3, 5.2, 5.2, 5.1], "the_whole_molecule": {"vibrations": "calculated", "entropy_of_adsorption_J_per_mol_K_at_250_C_and_1_bar": -83, "desorption": {"log10_rate_constant_per_second": {"r²SCAN+rVV10": ["at once", "at once", "at once", 13.1], "rev-vdW-DF2": ["at once", "at once", "at once", "at once"], "optB88-vdW": [12.7, 12.8, 12.9, 12.9], "HSE06-D3(BJ)": [12.8, 12.9, 13.0, 13.0], "ωB97M-V": [12.8, 12.9, 13.0, 13.0]}}, "log10_share_of_sites_taken_if_it_did_not_react": {"r²SCAN+rVV10": [-7.8, -7.9, -7.9, -8.0], "rev-vdW-DF2": [-7.9, -8.0, -8.0, -8.0], "optB88-vdW": [-7.5, -7.6, -7.7, -7.8], "HSE06-D3(BJ)": [-7.6, -7.7, -7.8, -7.9], "ωB97M-V": [-7.5, -7.7, -7.8, -7.9], "spread": [0.4, 0.4, 0.3, 0.2]}}, "reactions": [{"equation": "MoO₂(acac)* + H₂ → MoHO₂* + Hacac", "note": "An approximate top stands in for its transition state, so its rate is rough.", "vibrations": "calculated", "over_its_transition_state_from_the_bound_molecule": {"log10_prefactor_per_second_at_250_C": 10.7, "arrhenius_activation_energy_eV_at_250_C": {"r²SCAN+rVV10": 1.15, "rev-vdW-DF2": 1.14, "optB88-vdW": 1.26, "HSE06-D3(BJ)": 1.21, "ωB97M-V": 1.36}, "log10_rate_constant_per_second": {"r²SCAN+rVV10": [-3.0, -0.4, 1.4, 2.7], "rev-vdW-DF2": [-2.9, -0.3, 1.5, 2.7], "optB88-vdW": [-4.3, -1.4, 0.5, 1.9], "HSE06-D3(BJ)": [-3.7, -0.9, 0.9, 2.2], "ωB97M-V": [-5.6, -2.4, -0.3, 1.2], "spread": [2.7, 2.1, 1.8, 1.5]}}, "log10_reverse_rate_constant_per_second": {"r²SCAN+rVV10": [9.9, 10.3, 10.6, 10.8], "rev-vdW-DF2": [9.6, 10.0, 10.4, 10.6], "optB88-vdW": [9.2, 9.7, 10.1, 10.4], "HSE06-D3(BJ)": [6.7, 7.7, 8.4, 9.0], "ωB97M-V": [5.7, 6.9, 7.8, 8.4], "spread": [4.2, 3.4, 2.8, 2.4]}, "desorption_of_its_by_product": {"log10_prefactor_per_second_at_250_C": 18.2, "arrhenius_activation_energy_eV_at_250_C": {"r²SCAN+rVV10": 0.87, "rev-vdW-DF2": 0.68, "optB88-vdW": 0.9, "HSE06-D3(BJ)": 0.84, "ωB97M-V": 0.86}, "log10_rate_constant_per_second": {"r²SCAN+rVV10": [7.7, 9.8, 11.1, 12.0], "rev-vdW-DF2": [10.1, 11.6, 12.7, "at once"], "optB88-vdW": [7.4, 9.5, 10.9, 11.8], "HSE06-D3(BJ)": [8.1, 10.0, 11.3, 12.2], "ωB97M-V": [7.9, 9.9, 11.2, 12.1], "spread": [2.7, 2.1, 1.8, null]}}, "log10_chance_that_a_colliding_molecule_reacts_before_it_leaves": {"r²SCAN+rVV10": [-18.2, -14.2, -11.9, -10.5], "rev-vdW-DF2": [-16.2, -13.5, -11.7, -10.5], "optB88-vdW": [-18.8, -14.7, -12.5, -11.1], "HSE06-D3(BJ)": [-16.6, -13.9, -12.1, -10.8], "ωB97M-V": [-18.4, -15.4, -13.3, -11.8], "spread": [2.6, 1.9, 1.6, 1.3]}, "log10_rate_per_site_per_second_if_it_were_the_only_reaction": {"r²SCAN+rVV10": [-13.0, -8.9, -6.7, -5.3], "rev-vdW-DF2": [-10.9, -8.3, -6.6, -5.3], "optB88-vdW": [-13.5, -9.5, -7.3, -5.9], "HSE06-D3(BJ)": [-11.3, -8.7, -6.9, -5.6], "ωB97M-V": [-13.1, -10.1, -8.1, -6.7], "spread": [2.6, 1.8, 1.5, 1.4]}}, {"equation": "MoO₂(acac)* + H₂ → MoHO(OH)(acac)*", "note": "By r²SCAN+rVV10 at 150 °C its product mostly falls back, so its rate rests on the assumed further step, and would be higher if that is quicker.", "vibrations": "calculated and estimated", "over_its_transition_state_from_the_bound_molecule": {"log10_prefactor_per_second_at_250_C": 10.9, "log10_rate_constant_per_second": {"r²SCAN+rVV10": [-8.2, -4.6, -2.1, -0.3], "rev-vdW-DF2": [-7.4, -3.9, -1.6, 0.2], "optB88-vdW": [-9.0, -5.2, -2.6, -0.7], "HSE06-D3(BJ)": [-8.5, -4.8, -2.3, -0.5], "ωB97M-V": [-10.2, -6.1, -3.4, -1.4], "spread": [2.8, 2.2, 1.8, 1.6]}}, "log10_rate_per_site_per_second_if_it_were_the_only_reaction": {"r²SCAN+rVV10": [-17.3, -16.1, -15.2, -14.6], "rev-vdW-DF2": [-17.3, -16.0, -15.2, -14.6], "optB88-vdW": [-18.0, -16.6, -15.7, -15.0], "HSE06-D3(BJ)": [-16.2, -14.6, -14.0, -13.6], "ωB97M-V": [-17.7, -15.2, -14.5, -14.0], "spread": [1.8, 2.0, 1.7, 1.4]}}]}, "notes_on_the_results": {"doubts": ["D3's coefficients for Mo switch near these structures, by a step of about 0.08 eV for each such atom, so HSE06-D3(BJ)'s values are less sure."]}, "run_times": ["r²SCAN+rVV10 relaxation, with the learned potential PET-MAD choosing the steps, 11 runs (225 to 240 atoms): 73 to 254 s each on 16 vCPUs (AMD EPYC, Intel Xeon).", "r²SCAN+rVV10 single point, with a search for lower electronic states, 18 runs (225 to 240 atoms): 147 to 416 s each on 16 vCPUs (AMD EPYC, Intel Xeon).", "r²SCAN+rVV10 relaxation of a molecule in the DFT code, with the learned potential PET-MAD choosing the steps, 2 runs (2 to 15 atoms): 13 to 27 s each on 8 vCPUs (AMD EPYC).", "r²SCAN+rVV10 single point of a molecule in the DFT code, with a search for lower electronic states, 2 runs (2 to 15 atoms): 18 to 28 s each on 8 vCPUs (AMD EPYC).", "search for the step's paths with the learned potential PET-MAD and D3(BJ), 3 runs (240 atoms): 3,083 to 7,342 s each on 16 vCPUs (AMD EPYC, Intel Xeon).", "first guesses at the step's saddles with the learned potential PET-MAD and D3(BJ), 3 runs (240 atoms): 431 to 895 s each on 16 vCPUs (AMD EPYC, Intel Xeon).", "searches for saddles and their ends with a learned potential, and not DFT, 9 runs (240 atoms): 12 to 183 s each on one shared H100.", "turning groups about their bonds, with no energies, 3 runs: 3 s each on 4 vCPUs (Intel Xeon).", "checks of the proposed structures with the learned potential PET-MAD and D3(BJ), 3 runs (240 atoms): 333 to 536 s each on 8 vCPUs (AMD EPYC).", "r²SCAN+rVV10 search for saddles and their ends in the DFT code, with the learned potential PET-MAD choosing the steps, 2 runs (240 atoms): 1,247 to 1,285 s each on 32 vCPUs (AMD EPYC).", "anneals by molecular dynamics, and relaxations with a learned potential, and not DFT, 2 runs (225 to 240 atoms): 34 to 39 s each on one shared H100.", "rev-vdW-DF2 single point of a molecule in the DFT code, with a search for lower electronic states, 2 runs (2 to 15 atoms): 10 to 43 s each on 8 vCPUs (AMD EPYC).", "optB88-vdW single point of a molecule in the DFT code, with a search for lower electronic states, 2 runs (2 to 15 atoms): 10 to 44 s each on 8 vCPUs (AMD EPYC).", "HSE06-D3(BJ) single point of a molecule in the DFT code, with a search for lower electronic states, 2 runs (2 to 15 atoms): 9 to 54 s each on 8 vCPUs (AMD EPYC).", "ωB97M-V single point of a molecule in the DFT code, with a search for lower electronic states, 2 runs (2 to 15 atoms): 25 to 103 s each on 8 vCPUs (AMD EPYC).", "rev-vdW-DF2 single point, with a search for lower electronic states, 3 runs (238 to 240 atoms): 97 to 112 s each on 16 vCPUs (AMD EPYC).", "optB88-vdW single point, with a search for lower electronic states, 3 runs (238 to 240 atoms): 108 to 162 s each on 16 vCPUs (AMD EPYC).", "HSE06-D3(BJ) single point, with a search for lower electronic states, 3 runs (238 to 240 atoms): 471 to 543 s each on 16 vCPUs (AMD EPYC).", "a run of the DFT code that needed more memory, 5 runs (225 to 240 atoms): 592 to 768 s each on 16 vCPUs (AMD EPYC).", "ωB97M-V single point, with a search for lower electronic states, 3 runs (238 to 240 atoms): 1,279 to 1,436 s each on 32 vCPUs (AMD EPYC).", "rev-vdW-DF2 single points on 4 structures in the DFT code, with a search for lower electronic states (240 atoms): 357 s on 16 vCPUs (AMD EPYC).", "optB88-vdW single points on 4 structures in the DFT code, with a search for lower electronic states (240 atoms): 353 s on 16 vCPUs (AMD EPYC).", "HSE06-D3(BJ) single points on 4 structures in the DFT code, with a search for lower electronic states (240 atoms): 3,558 s on 16 vCPUs (Intel Xeon).", "ωB97M-V single points on 4 structures in the DFT code, with a search for lower electronic states (240 atoms): 4,422 s on 32 vCPUs (AMD EPYC).", "rev-vdW-DF2 single points on 3 structures in the DFT code, with a search for lower electronic states (240 atoms): 258 s on 16 vCPUs (AMD EPYC).", "optB88-vdW single points on 3 structures in the DFT code, with a search for lower electronic states (240 atoms): 430 s on 16 vCPUs (Intel Xeon).", "HSE06-D3(BJ) single points on 3 structures in the DFT code, with a search for lower electronic states (240 atoms): 1,635 s on 16 vCPUs (AMD EPYC).", "ωB97M-V single points on 3 structures in the DFT code, with a search for lower electronic states (240 atoms): 5,222 s on 32 vCPUs (Intel Xeon).", "r²SCAN+rVV10 force constants by finite differences in the DFT code, 13 runs (225 to 240 atoms): 150 to 3,285 s each on 16 vCPUs (AMD EPYC, Intel Xeon).", "r²SCAN+rVV10 force constants by finite differences in the DFT code, 2 runs (2 to 15 atoms): 25 to 414 s each on 8 vCPUs (AMD EPYC)."]}